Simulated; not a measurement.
{"formula": "Sc4Si2N", "space_group": "I4/mmm", "property": "Bader charges", "method": {"name": "r²SCAN, with Bader's analysis of the density", "program": "our DFT code", "known_error": "In our tests on over 100 crystals, our DFT code's and VASP's mean charges of an element differed by 0.01 e in the median, and by about 0.3 e at most, in perchlorates, where our DFT code's match a calculation with all the electrons."}, "notes": ["A Bader charge is not an oxidation state: in a salt it's usually smaller, and in an alloy it also counts how the atoms share the space.", "Our own script averages the atoms' charges, and gives any maximum of the density on a bond between two like atoms of a non-metal or metalloid to those atoms.", "Electrons between the atoms, as in an electride, count as an atom's unless the density has a maximum there."], "caution": "The crystal's structure or ground state is in some doubt; see the notes after the results.", "values": {"mean_charges_e": {"Sc": 1.58, "Si": -2.18, "N": -1.95}, "mean_basin_volumes_Å3": {"Sc": 11.4, "Si": 33.9, "N": 13.1}}, "structure": {"cell": {"a": 4.218, "c": 14.206}, "sites": [["Sc", "4c", 0, 0.5, 0], ["Sc", "4e", 0, 0, 0.1651], ["Si", "4e", 0, 0, 0.3604], ["N", "2a", 0, 0, 0]], "relaxed_in": "r²SCAN", "starting_structure": "a calculated one from the Alexandria database"}, "ground_state": {"method": "r²SCAN", "program": "our DFT code", "energy_above_hull_meV_per_atom": 94, "magnetic_order": "ferromagnetic", "kind_of_order_is_decided_in_this_method": false}, "notes_on_the_results": {"notes": ["The remaining notes are on the crystal's structure and ground state.", "The magnetic order is undecided, since the lowest states are too close to rank with confidence. DFT often gives a metal weak moments that the real one lacks, so this one's may not be real."]}, "run_times": {"this_property": ["Our DFT code, r²SCAN single point with Bader charges (7 atoms, 800 k-points, spin-polarised): 43 s on 4 vCPUs (AMD EPYC)."]}}